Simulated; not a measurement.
{"formula": "KSb", "space_group": "P2_1/c", "property": "relaxed structure and ground state", "method": {"name": "revTPSS", "program": "VASP 6.6.1", "in_general": "The crystal is relaxed with density functional theory in VASP, a plane-wave PAW code, using revTPSS, a meta-GGA functional, with spin. DFT starts from a learned potential's guess (PET-MAD or PET-OMat) where that lies near the starting structure, and from the starting structure too where the guess goes far. A few collinear magnetic orders are tried wherever a moment survives, and the relaxation keeps the starting symmetry unless such an order lowers it. All this is at 0 K, for perfectly ordered crystals, without zero-point energy, spin–orbit coupling, a Hubbard U or long-range dispersion forces. VASP gives the energies, forces and stresses, and our own optimiser moves the atoms and the cell, with the stress corrected for the finite cutoff.", "caveats": ["In our tests this functional took one or more elements, which it isn't run on, to energies that seem too low by over 0.1 eV per atom. A compound could do the same."]}, "values": {"volume_Å3_per_atom": 38.81, "density_g_per_cm3": 3.44, "formation_energy_eV_per_atom": -0.472, "band_gap_eV": 0.81, "least_direct_gap_eV": 0.84, "magnetic_order": "none"}, "structure": {"cell": {"a": 7.235, "b": 7.002, "c": 13.501, "beta": 114.77}, "sites": [["K", "4e", 0.2196, 0.0992, 0.3299], ["K", "4e", 0.2438, 0.6674, 0.534], ["Sb", "4e", 0.3218, 0.1675, 0.6235], ["Sb", "4e", 0.3229, 0.5989, 0.2861]], "relaxed_in": "revTPSS", "starting_structure": "a measured one from the Crystallography Open Database", "before_relaxation": {"space_group": "P2_1/c", "cell": {"a": 7.156, "b": 6.917, "c": 13.355, "beta": 115.17}, "sites": [["K", "4e", 0.2189, 0.101, 0.3318], ["K", "4e", 0.2395, 0.6668, 0.5317], ["Sb", "4e", 0.3191, 0.1662, 0.6231], ["Sb", "4e", 0.3222, 0.6009, 0.2865]]}}, "measured": ["Measured at an unlisted temperature: a = 7.156 Å, b = 6.917 Å, c = 13.355 Å and β = 115.17° (Zeitschrift für Kristallographie 155, 307, 1981; COD 8103558). The relaxed volume is 3.8% larger. In the measured cell, the relaxed fractional coordinates put every atom within 0.04 Å of its measured place."], "notes_on_the_results": {"notes": ["Relaxed KSb: space group P2_1/c, 16 atoms in the primitive cell, 38.81 Å³ per atom, 3.44 g/cm³", "Neighbours: K1 has 6 Sb at 3.56 to 3.75 Å and 2 K at 3.89 and 4.04 Å [1 more Sb at 4.21 Å]. K2 has 6 Sb at 3.58 to 3.91 Å and 3 K (1 at 3.89, 1 at 4.01 and 1 at 4.04 Å) [1 more Sb at 4.37 Å]. Sb1 has 2 Sb at 2.85 and 2.88 Å (109° apart) and 6 K at 3.56 to 3.91 Å [1 more K at 4.37 Å]. Sb2 has 2 Sb at 2.85 and 2.88 Å (114° apart) and 6 K at 3.56 to 3.68 Å [1 more K at 4.21 Å].", "Formation energy: −0.472 eV per atom, from bcc K (space group Im-3m) and rhombohedral Sb (space group R-3m).", "Magnetism: no moments survive from a start with parallel spins.", "Band gap (revTPSS): 0.81 eV, indirect, from a point near k = (0.12, 0, 0.21) to a point near k = (0.25, 0, −0.04). At their nearest, the two edges' k-points lie 0.13 Å⁻¹ apart. The least direct gap is 0.84 eV, at a point near k = (0.23, 0, 0). Here k is in the reciprocal axes of the conventional cell."]}, "run_times": {"this_calculation": ["VASP, revTPSS single point (16 atoms, 12 k-points, spin-polarised, light settings): 3.5 h on 4 vCPUs (AMD EPYC).", "The learned potential PET-OMat, finite-difference Hessian to precondition DFT's relaxation, 2 runs (16 atoms): 15 to 16 s each on 4 vCPUs (AMD EPYC).", "VASP, revTPSS relaxation, 2 runs (16 atoms): 11 min (18 k-points, 5 steps) and 25 min (36 k-points, 3 steps) on 16 vCPUs.", "VASP, revTPSS single point with band energies (16 atoms, 36 k-points, bands at 145 k-points): 76 min on 16 vCPUs (AMD EPYC).", "Together these used 44 vCPU-hours."]}}